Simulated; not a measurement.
{"reaction": "[Ag(CH₂N₅)(H₂O)] ⇌ [Ag(CH₂N₅)(OH)]⁻ + H⁺", "what": "Loss of a proton from Ag(I) with 1 × 5-aminotetrazolate, at a net charge of 0", "ligand": {"name": "5-aminotetrazolate", "as_a_neutral_molecule": "CH₃N₅", "SMILES_without_its_movable_protons,_and_with_its_donors_numbered": "Nc1[n-:1][n:2][n:3][n:4]1"}, "about": "An equilibrium in water at 25 °C and infinite dilution, of the sort that decides what wet etches, cleans and polishes dissolve and keep in solution. A complex here has one central atom, and is given in its lowest form found, with whatever number of bound waters that has. Ions and ligands are crossed to fill series, so many of these species would really precipitate, polymerise or react further, or form too slowly to be seen, and none of that is considered.", "series": ["Loss of a proton from M(I) with 1 × 5-aminotetrazolate, at a net charge of 0", "Loss of a proton from Ag(I) with 1 × L, at a net charge of 0", "Loss of a proton from Ag(I) with n × 5-aminotetrazolate, at a net charge of +1 − n", "Loss of a proton from Ag(I) with 1 × 5-aminotetrazolate, at a net charge of q"], "method": {"solvent": "There are two models of the water, both inside a continuum. The fuller one gives each solute 12 explicit outer waters, beyond any that are bound to its centre. The other has no outer waters. The continuum has no hydrogen bonds, and hydrates small or highly charged ions too weakly, so without outer waters a reaction that neutralises charge is often too favourable by many powers of ten.", "structures": "The learned potential OrbMol-v2, with a cheap continuum and corrections from DFT, searched the number of bound waters, the donors, the protons' places, the shape and the conformation. The lowest forms were then relaxed in B3LYP-D4 by PySCF, in C-PCM water with SMD's radii, with def2-SVP on H to F, def2-TZVP on heavier atoms (less the main groups' f functions), and diffuse functions on N, chalcogens and halogens. They were ranked by their free energy in ωB97M-V, the main method, less 8 kJ/mol for each bound water, which is our estimate of its gain from outer waters. The lowest was given outer waters, as were any close second and any likely form with one or two more bound waters, which may last only among outer ones. The lowest of those was then taken, by that method and the potential's vibrations, or by DFT's own where those were in doubt. It's used in every method. The model with no outer waters uses the form from which that cluster was begun, which needn't be its own lowest. Except under its clusters, a species is described below as it is with no outer waters.", "outer_waters": "The learned potential searched about 250 arrangements of the outer waters on that form, and B3LYP-D4 relaxed the whole of the likeliest cluster in which the solute keeps its protons and ligands. Its vibrations are from one-sided differences of DFT's forces, less the potential's estimate of their anharmonic error. A solute X has the chemical potential of X(H₂O)₁₂, less that of (H₂O)₁₂ at a twelfth of the liquid's concentration. One minimum so stands for the liquid's many arrangements. Bound waters may come off as it relaxes, which leaves more than 12 outer ones, and those further ones are subtracted at water's own chemical potential. The solute's conformation isn't searched again among the waters, so it may keep an inner hydrogen bond that they would really open. A free ligand, or an ion with only water's ligands, usually has the mean of two or three independent searches. Any CCSD(T) value with outer waters is ωB97M-V's, plus what CCSD(T) changes in the reaction without them, in which each proton is for this counted as H₃O⁺ less H₂O. There is none if a species has another form among the waters.", "free_energies": "All methods share the terms for nuclear motion: a rigid rotor with B3LYP-D4's unscaled harmonic vibrations, from differences of its forces, with Grimme's free-rotor entropy for modes under about 100 cm⁻¹. Small imaginary wavenumbers, which waters' nearly free turns often give, count as real. The terms include the spin's multiplicity and the symmetry number, which for a complex and its clusters is that of its donors on the nearest ideal polyhedron, halved if it's chiral and its ligand isn't. A linear complex has the whole molecule's, if that is larger. Other forms, conformers and orbital degeneracy aren't counted. Solutes are at 1 mol/L, and water is the pure liquid.", "energies": "Final energies are single points by PySCF, in the def2-TZVPD basis with density fitting, in SMD's continuum of water at 25 °C, with SMD18's radii for Br and I and at least 2 Å for each metal. Elements past Kr have def2's scalar-relativistic core potentials, and there is no other relativity, no spin–orbit coupling and no counterpoise correction. The second continuum is C-PCM, with 1.2 times the van der Waals radii (1.32 Å for H, and at least 2.4 Å for metals) and no surface tensions. The values in a vacuum are on the same structures. There most ions with two or more negative charges don't bind their last electrons, which only the basis holds in. CCSD(T) is a composite estimate of its basis limit in a vacuum, with ωB97M-V's solvation energy added: Hartree–Fock in quadruple zeta, MP2's correlation extrapolated from triple and quadruple zeta (both by PySCF), and Psi4's DLPNO-CCSD(T) less its local MP2 in triple zeta, with its normal cut-offs, but for a tight one on pairs and looser ones on triples. The bases are jun-cc-pV(n+d)Z for H, B to F and Al to Cl, cc-pwCVnZ for the d block, and aug-cc-pwCVnZ less its highest diffuse shell for the heavier p block, with core potentials from Cu on. The d block's outer cores and the heavier p block's d shells are correlated, and other cores are frozen. On 14 small reactions of ours, the local approximation was 0.014 eV (0.6% of their mean size) from canonical CCSD(T) on average, and at most 0.04 eV (3%), and bound every complex a little too weakly.", "water": "With outer waters, a water molecule's chemical potential is the step from (H₂O)₁₂ to (H₂O)₁₃, by the means of about 16 searches of each. Without them, it's that of one molecule in the continuum, at 55.34 mol/L.", "protons": "With outer waters, the proton's chemical potential is calculated, as the step from (H₂O)₁₂ to H⁺(H₂O)₁₂. Without them it isn't calculated: its hydration free energy is −1112.5 kJ/mol, which Tissandier and colleagues derived from measurements (as given by Kelly, Cramer and Truhlar, J. Phys. Chem. B 111, 408).", "properties": "Charges, spins and Wiberg's bond orders are of ωB97M-V's orbitals in SMD, in intrinsic atomic orbitals that are built on the free atoms' Hartree–Fock orbitals. The frontier levels are that calculation's too, where the lowest empty one is often a diffuse state, and the dipole is about the centre of mass.", "tests": "Of 464 species that were searched again with twice the starts, 13 came out over 14 kJ/mol lower with outer waters, which is 2.5 powers of ten in a constant, and 13 as much higher. The largest fall was 25 kJ/mol. Of 925 searches of outer waters on ions that had several, 1 ended over 25 kJ/mol above their middle one, or the lower of two. Such a stray is left out, but wouldn't be noticed in a complex with a ligand, which nearly always has only one. In 189 reactions with no outer waters, ωB97M-V/def2-QZVPPD was 2.9 kJ/mol from the main method on average (4.2% of their free energies' mean size). In 189 reactions with no outer waters, ωB97M-V by Psi4 was 0.9 kJ/mol from the main method on average (1.3% of their free energies' mean size).", "runs": "The runs below include those on rival forms, whose warnings needn't apply to the forms that are used."}, "results": [{"model": "with 12 outer waters", "equation": "[Ag(CH₂N₅)(H₂O)] ⇌ [Ag(CH₂N₅)(OH)]⁻ + H⁺", "known_error": "Against 183 pKa values of complexes and oxoacids that were measured, or follow from measured constants, ωB97M-V's values with 12 outer waters were 1.6 powers of ten off on average (26% of their mean size), with a mean error of −0.3. The other methods' average misses were: PBE0-D3(BJ) 2.2, r²SCAN-D4 2.6, CCSD(T) 2.1 (on 81). Between like-charged cases that differ only in the ion or the ligand, the 1548 changes were off by 55% of their measured mean size, and 90% of the 1221 of a power of ten or more had the right sign. Within one oxidation state, the 563 changes were off by 80% of their measured mean size, and 85% of the 362 of a power of ten or more had the right sign. The check of ωB97M-V, whose marks were 2 powers of ten, 50% and 85%, was missed. For the 50 with this case's charges, the mean error was −1.0, with a standard deviation of 2.2. For the 2 with this ion, the mean error was −0.2. Too few have this ligand to give an error for those.", "scatter": "Independent searches of one solute's outer waters scatter by about 6 kJ/mol, which here is a standard deviation of about 1.4 in the value.", "pKa": {"ωB97M-V": 9.8, "PBE0-D3(BJ)": 8.5, "r²SCAN-D4": 6.9, "CCSD(T)": 9.4}, "agreement": "The 4 methods agree in sign, and span 2.9, or 30% of ωB97M-V's value. They share the structures and the model of the water, whose errors aren't in that spread."}, {"model": "with no outer waters", "equation": "[Ag(CH₂N₅)(H₂O)] ⇌ [Ag(CH₂N₅)(OH)]⁻ + H⁺", "known_error": "Against 184 pKa values of complexes and oxoacids that were measured, or follow from measured constants, ωB97M-V's values with no outer waters were 3.7 powers of ten off on average (61% of their mean size), with a mean error of −1.6. The other methods' average misses were: PBE0-D3(BJ) 3.7, r²SCAN-D4 3.6, LC-ωPBE-D3(BJ) 3.8, CCSD(T) 4.3 (on 98). Between like-charged cases that differ only in the ion or the ligand, the 1583 changes were off by 91% of their measured mean size, and 87% of the 1256 of a power of ten or more had the right sign. Within one oxidation state, the 564 changes were off by 118% of their measured mean size, and 85% of the 363 of a power of ten or more had the right sign. The check of ωB97M-V, whose marks were 2 powers of ten, 50% and 85%, was missed. For the 51 with this case's charges, the mean error was −1.4, with a standard deviation of 3.9. For the 2 with this ion, the mean error was −2.1. Too few have this ligand to give an error for those.", "pKa": {"ωB97M-V": 9.9, "PBE0-D3(BJ)": 11.8, "r²SCAN-D4": 9.4, "LC-ωPBE-D3(BJ)": 12.4, "CCSD(T)": 11.1}, "agreement": "The 5 methods agree in sign, and span 3.0, or 30% of ωB97M-V's value. They share the structures and the model of the water, whose errors aren't in that spread.", "in_another_continuum": {"ωB97M-V in C-PCM": 9.7}}], "free_energy's_parts_kJ_per_mol": {"ωB97M-V energy in a vacuum": 1331.0, "ωB97M-V SMD solvation": -110.9, "the protons' cited hydration": -1112.5, "B3LYP-D4 nuclear motion, with spin and symmetry": -51.2, "total with no outer waters": 56.4, "ωB97M-V change to the model with outer waters": -0.3, "total with 12 outer waters": 56.1}, "species": [{"species": "[Ag(CH₂N₅)(H₂O)]", "spin": "singlet", "coordination_number": 2, "shape": "linear", "opposite_each_other": ["H₂O and ring N (like atom 1) of CH₂N₅"], "bonds_to_the_centre": [{"donor": "ring N (like atom 1) of CH₂N₅", "B3LYP-D4_lengths_Å": [2.086], "ωB97M-V_bond_orders": [0.33]}, {"donor": "H₂O", "B3LYP-D4_lengths_Å": [2.174], "ωB97M-V_bond_orders": [0.18]}], "ωB97M-V_charges_e": {"Ag": 0.7, "CH₂N₅": -0.8, "H₂O": 0.1}, "most_positive_proton": {"on": "O", "ωB97M-V_charge_e": 0.44, "B3LYP-D4_bond_length_Å": 0.972}, "ωB97M-V_levels_eV": {"highest filled": -8.691, "lowest empty": 0.525}, "ωB97M-V_dipole_D": 17.38, "ωB97M-V_SMD_solvation_energy_kJ_per_mol": -154.9, "CCSD_T1_diagnostic": 0.014, "B3LYP-D4_zero_point_energy_kJ_per_mol": 201.8, "symmetry_number": 1, "searched": {"relaxations by the learned potential": 660, "constitutions ranked by DFT": 67, "forms that DFT began to relax": 17}, "other_forms": [{"form": "[Ag(CH₂N₅)(H₂O)]", "spin": "singlet", "shape": "linear", "donors": {"ring N (like atom 2) of CH₂N₅": 1, "H₂O": 1}, "free_energy_above_it_with_no_outer_waters_kJ_per_mol": {"ωB97M-V": 4.5, "PBE0-D3(BJ)": 4.4, "r²SCAN-D4": 3.3, "LC-ωPBE-D3(BJ)": 5.4}}], "B3LYP-D4_atoms_Å": "Ag 0.000 0.000 0.000; N -1.068 0.846 3.259; C -1.013 -0.484 2.934; N -1.375 -1.489 3.738; N -1.224 -2.606 2.996; N -0.796 -2.313 1.810; N -0.650 -0.967 1.730; H -1.062 1.045 4.257; H -0.459 1.458 2.722; O 0.649 1.051 -1.789; H 1.610 0.999 -1.932; H 0.251 0.696 -2.601", "forms_compared_with_outer_waters": {"about": "Each is from its own search, and as DFT left it. Their free energies are by ωB97M-V and the learned potential's vibrations, and are unsure by about 10 kJ/mol. ", "forms": [{"form": "[Ag(CH₂N₅)(H₂O)]", "spin": "singlet", "shape": "linear", "donors": {"ring N (like atom 1) of CH₂N₅": 1, "H₂O": 1}, "free_energy_kJ_per_mol": 0}, {"form": "[Ag(CH₂N₅)(H₂O)₂]", "spin": "singlet", "shape": "T-shaped", "donors": {"ring N (like atom 2) of CH₂N₅": 1, "H₂O": 2}, "free_energy_kJ_per_mol": 2}]}, "its_clusters_with_outer_waters": [{"hydrogen_bonds_given_to_the_outer_waters": 3, "hydrogen_bonds_taken_from_them": 4, "ωB97M-V_charge_on_them_e": -0.08, "B3LYP-D4_bonds_to_the_centre_Å": {"ring N (like atom 1) of CH₂N₅": [2.097], "H₂O": [2.148]}, "ωB97M-V_chemical_potential_less_that_with_no_outer_waters_kJ_per_mol": 1.1}], "the_first_cluster's_B3LYP-D4_atoms_Å": "Ag 0.000 0.000 0.000; N 0.010 1.044 3.350; C 0.079 -0.304 3.112; N -0.035 -1.253 4.047; N -0.019 -2.417 3.382; N 0.104 -2.205 2.113; N 0.168 -0.876 1.898; H 0.186 1.313 4.327; H 0.490 1.628 2.668; O -0.360 0.985 -1.874; H -0.171 0.338 -2.608; H -1.341 1.167 -1.886; O -3.375 -0.010 0.680; H -3.206 0.467 1.535; H -4.277 -0.355 0.759; O -3.683 -0.114 5.240; H -2.858 -0.402 5.710; H -4.132 -0.937 4.997; O -1.309 -0.786 6.420; H -0.810 -1.013 5.586; H -1.281 -1.621 6.943; O 0.268 -0.922 -3.645; H 0.824 -1.460 -3.026; H 0.868 -0.648 -4.355; O -3.000 1.373 -1.634; H -3.175 0.923 -0.767; H -3.241 2.301 -1.495; O -1.164 -3.325 7.527; H -0.428 -3.454 8.145; H -0.885 -3.787 6.697; O 0.121 1.599 6.297; H -0.347 0.763 6.523; H 0.986 1.523 6.726; O 0.197 -3.797 -0.161; H 0.609 -4.649 0.047; H 0.162 -3.306 0.702; O -0.503 -4.540 5.138; H -0.286 -3.856 4.453; H 0.287 -5.100 5.196; O -2.871 1.319 3.006; H -3.182 0.800 3.787; H -1.894 1.342 3.108; O 1.742 -2.348 -1.834; H 1.185 -2.878 -1.201; H 2.285 -1.768 -1.279; O 3.259 -3.960 -3.513; H 3.791 -4.546 -2.954; H 2.745 -3.410 -2.878"}, {"species": "[Ag(CH₂N₅)(OH)]⁻", "spin": "singlet", "coordination_number": 2, "shape": "linear", "opposite_each_other": ["OH and ring N (like atom 1) of CH₂N₅"], "bonds_to_the_centre": [{"donor": "ring N (like atom 1) of CH₂N₅", "B3LYP-D4_lengths_Å": [2.085], "ωB97M-V_bond_orders": [0.3]}, {"donor": "OH", "B3LYP-D4_lengths_Å": [2.072], "ωB97M-V_bond_orders": [0.31]}], "ωB97M-V_charges_e": {"Ag": 0.63, "CH₂N₅": -0.82, "OH": -0.81}, "most_positive_proton": {"on": "O", "ωB97M-V_charge_e": 0.366, "B3LYP-D4_bond_length_Å": 0.969}, "ωB97M-V_levels_eV": {"highest filled": -8.619, "lowest empty": 0.904}, "ωB97M-V_dipole_D": 6.75, "ωB97M-V_SMD_solvation_energy_kJ_per_mol": -265.8, "CCSD_T1_diagnostic": 0.0154, "B3LYP-D4_zero_point_energy_kJ_per_mol": 168.3, "symmetry_number": 1, "searched": {"relaxations by the learned potential": 220, "constitutions ranked by DFT": 18, "forms that DFT began to relax": 9}, "other_forms": [{"form": "[Ag(CH₂N₅)(OH)]⁻", "spin": "singlet", "shape": "linear", "donors": {"ring N (like atom 2) of CH₂N₅": 1, "OH": 1}, "free_energy_above_it_with_no_outer_waters_kJ_per_mol": {"ωB97M-V": 4.4, "PBE0-D3(BJ)": 4.1, "r²SCAN-D4": 3.0, "LC-ωPBE-D3(BJ)": 5.2}}], "B3LYP-D4_atoms_Å": "Ag 0.000 0.000 0.000; N 0.424 -0.057 -3.490; C 0.177 -1.254 -2.866; N 0.030 -1.408 -1.537; N -0.127 -2.740 -1.335; N -0.072 -3.337 -2.483; N 0.118 -2.442 -3.476; H 0.200 -0.040 -4.482; H 0.101 0.770 -2.993; O 0.043 1.394 1.531; H -0.867 1.684 1.690", "forms_compared_with_outer_waters": {"about": "Each is from its own search, and as DFT left it. Their free energies are by ωB97M-V and the learned potential's vibrations, and are unsure by about 10 kJ/mol. ", "forms": [{"form": "[Ag(CH₂N₅)(OH)]⁻", "spin": "singlet", "shape": "linear", "donors": {"ring N (like atom 1) of CH₂N₅": 1, "OH": 1}, "free_energy_kJ_per_mol": 0}, {"form": "[Ag(CH₂N₅)(OH)]⁻", "spin": "singlet", "shape": "linear", "donors": {"ring N (like atom 2) of CH₂N₅": 1, "OH": 1}, "free_energy_kJ_per_mol": 9}]}, "its_clusters_with_outer_waters": [{"hydrogen_bonds_given_to_the_outer_waters": 3, "hydrogen_bonds_taken_from_them": 5, "ωB97M-V_charge_on_them_e": -0.39, "B3LYP-D4_bonds_to_the_centre_Å": {"ring N (like atom 1) of CH₂N₅": [2.093], "OH": [2.092]}, "ωB97M-V_chemical_potential_less_that_with_no_outer_waters_kJ_per_mol": -6.2}], "the_first_cluster's_B3LYP-D4_atoms_Å": "Ag 0.000 0.000 0.000; N -0.029 -0.338 -3.538; C -0.652 -1.292 -2.800; N -0.727 -1.320 -1.453; N -1.393 -2.451 -1.142; N -1.695 -3.072 -2.234; N -1.249 -2.387 -3.297; H -0.295 -0.305 -4.526; H 0.117 0.573 -3.091; O 0.790 1.297 1.439; H 0.036 1.573 1.999; O 2.165 -0.377 2.904; H 1.641 0.306 2.367; H 2.030 -0.130 3.831; O 1.037 -2.811 2.300; H 0.091 -2.680 2.066; H 1.395 -1.916 2.522; O -1.543 -3.124 -5.933; H -1.419 -2.911 -4.967; H -2.414 -3.579 -5.957; O -2.982 -0.236 2.049; H -2.529 -1.105 1.919; H -3.790 -0.442 2.541; O -1.522 1.847 3.070; H -1.295 1.644 3.989; H -2.050 1.070 2.761; O 0.269 2.435 -2.437; H -0.645 2.700 -2.258; H 0.769 2.704 -1.625; O 1.151 -4.418 4.512; H 1.099 -3.813 3.729; H 0.765 -3.910 5.241; O 1.691 3.126 -0.194; H 1.337 2.472 0.494; H 1.454 4.005 0.137; O -1.672 -2.615 1.587; H -2.153 -3.397 1.896; H -1.645 -2.686 0.593; O -3.408 -5.138 -2.962; H -2.768 -4.455 -2.625; H -2.943 -5.985 -2.877; O -3.933 -4.576 -5.612; H -3.782 -4.783 -4.656; H -4.751 -4.057 -5.628; O -1.009 -0.477 -6.454; H -1.830 0.035 -6.506; H -1.302 -1.417 -6.365"}], "run_times": ["a search by a learned potential (OrbMol-v2, with a cheap continuum), with single points by B3LYP-D4 in C-PCM water in PySCF (15 atoms): 211 s on 16 vCPUs (Intel Xeon).", "relaxation of the likeliest forms by B3LYP-D4 in C-PCM water, in PySCF, 4 runs (15 to 18 atoms): 321 to 514 s each on 8 vCPUs (AMD EPYC).", "a search by a learned potential (OrbMol-v2, with a cheap continuum), with single points and forces by B3LYP-D4 in C-PCM water in PySCF, 3 runs (17 to 18 atoms): 252 to 513 s each on 16 vCPUs (AMD EPYC).", "a search by a learned potential (OrbMol-v2, with a cheap continuum), with single points by B3LYP-D4 in C-PCM water in PySCF (3 atoms): 18 s on 8 vCPUs (AMD EPYC).", "relaxation of the likeliest forms by B3LYP-D4 in C-PCM water, in PySCF (3 atoms): 17 s on 4 vCPUs (AMD EPYC).", "vibrations by B3LYP-D4 in C-PCM water, in PySCF, 3 runs (3 to 11 atoms): 5 to 531 s each on 4 vCPUs (AMD EPYC).", "def2-TZVPD single points in PySCF, in four functionals in SMD water, and in ωB97M-V also in C-PCM and a vacuum, 8 runs (3 to 12 atoms): 11 to 333 s each on 4 vCPUs (AMD EPYC).", "vibrations by B3LYP-D4 in C-PCM water, in PySCF, 2 runs (12 atoms): 99 to 114 s each on 16 vCPUs (AMD EPYC, Intel Xeon).", "a search for forms with more bound waters by a learned potential (OrbMol-v2, with a cheap continuum), with single points by B3LYP-D4 in C-PCM water in PySCF, 2 runs (17 to 18 atoms): 63 to 101 s each on 8 vCPUs (AMD EPYC, Intel Xeon).", "a search of outer waters by a learned potential (OrbMol-v2, with a cheap continuum), 6 runs (47 to 54 atoms): 637 to 989 s each on 32 vCPUs (AMD EPYC, Intel Xeon).", "relaxation with outer waters by B3LYP-D4 in C-PCM water, in PySCF, 6 runs (47 to 54 atoms): 652 to 1,182 s each on 16 vCPUs (AMD EPYC, Intel Xeon).", "def2-TZVPD single points in PySCF, in three functionals in SMD water, 5 runs (47 to 50 atoms): 783 to 1,008 s each on 16 vCPUs (AMD EPYC).", "def2-TZVPD single points in PySCF, in three functionals in SMD water (54 atoms): 685 s on 32 vCPUs (AMD EPYC).", "vibrations with outer waters by B3LYP-D4 in C-PCM water, in PySCF, 4 runs (47 to 48 atoms): 1,156 to 1,440 s each on 32 vCPUs (AMD EPYC, Intel Xeon)."]}